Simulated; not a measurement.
{"material": "amorphous SiO₂/largely crystalline HfO₂ with an oxide layer of 50% Mg and 50% W", "family": "dipole layers between amorphous silica and largely crystalline hafnia", "design": {"dopant": "Mg", "codopant": "W", "share": 50}, "added_cations_1e14_per_cm2": {"Mg": 3.63, "W": 3.63}, "method": "Learned potentials made this structure. NEP89 quenched the two films, and PET-MAD relaxed them, and then, with every mass set to 25 u, melted the middle of the stack at 5000 K, held it at 3200 K for 4.5 ps, cooled it to 1400 K in 9 ps and then to 100 K, and relaxed it. r²SCAN at 500 eV (PAW, Γ point, dipole correction) then relaxed it for up to 12 steps, towards 0.12 eV/Å. Atoms tagged 0 stayed where the potentials put them, and those tagged 2 moved as one body. The undoped stacks' and crystalline oxides' values were calculated beforehand in the DFT code, with the same PAW files. A threshold shift is the vacuum step of a blank, which is the same stack with a layer of HfO₂, less this stack's.", "check_against_measurements": "This method missed its check: for six elements, differences between mean shifts were 0.32 V off, where 0.25 was allowed and predicting no change gives 0.44. That supports a large change's direction, and not its size. The other quantities are unchecked. No measured shift was compared for W.", "limits": "There is no silicon channel, gate metal or fixed charge, and the layer was put at the interface by hand. The potentials have no explicit long-range electrostatics. PET-MAD's energies favour large dipoles more than r²SCAN's do, so it probably exaggerates differences between layers. The slab's free faces can set its gap. The melt's height is fixed by an assumed volume for each oxide, which the added thickness mostly repeats.", "note": "This is one small glass. Its step scatters from glass to glass by 0.6 to 1.2 V, depending on the layer, so only the mean of many is a prediction. A state's shares are as the DFT code divides it among the atoms, and another division would give other shares.", "zero_of_the_shifts": "The blank only adds HfO₂ to HfO₂, which should shift nothing, yet its vacuum step lies 0.26 ± 0.05 V from that of the stack with no layer, for an unknown cause. So the zero of these shifts is unsure by about that much, and those from the blank were mostly more negative than the measured ones. This layer's mean shift is negative from the blank and positive from the stack with no layer, so the calculation doesn't show which way it moves a threshold.", "threshold_shift_of_all_cells_V": {"mean": -0.218, "standard_error": 0.084, "cells": 128, "mean_from_the_stack_with_no_layer": 0.047}, "r2SCAN": {"vacuum_step_hafnia_less_silica_eV": -0.945, "slab_gap_eV": 3.481, "highest_filled_state_shares": {"O": 0.95, "Si": 0.0, "Hf": 0.04, "W": 0.01, "Mg": 0.0}, "lowest_empty_state_shares": {"O": 0.42, "Si": 0.0, "Hf": 0.07, "W": 0.51, "Mg": 0.0}, "threshold_shift_V": -0.6, "largest_force_left_eV_per_angstrom": 0.357, "dopants": {"Mg": {"effective_coordination_number": 5.06, "oxygen_bond_angstrom": 2.095, "share_of_its_oxygens_on_Si": 0.13, "share_of_its_oxygens_on_Hf": 0.67}, "W": {"effective_coordination_number": 4.47, "oxygen_bond_angstrom": 1.833, "share_of_its_oxygens_on_Si": 0.05, "share_of_its_oxygens_on_Hf": 0.79}}, "Si_O_Si_bridges": 45, "oxygens_on_one_Si": 6, "O_O_bonds": 0}, "structure_from_the_learned_potentials": {"cell_angstrom": [10.5, 10.5, 29.0], "elements": "O Si Si Si O O O Si O O O O O O O Si O O Si Si O O Si O O Si O O Si O Si O Si O Si O O O Si O O O O O Si Si O O O Si O O O O Si O O Si O O O O O Si O Si O Si Si Si O O O O O Hf O Hf O O Hf Hf Hf Hf Hf O O O Hf O O O O Hf O Hf O O O O O O O O O O O O O Hf O Hf Hf O Hf Hf O O O O Hf Hf O O O Hf O O Hf O Hf Hf Hf O O O Hf O O O O Hf O O W O Mg O W O O O Mg O Mg O O W O W O O O O O Mg O O", "tags": "111010100110101011000100100011101000011111101111011010101000010100111010111121111111212121222221221212221222122122211111211122211122221122122121111111111111111111111111", "positions_angstrom": [[10.0, 9.362, 12.986], [7.345, 9.62, 10.179], [3.124, 6.858, 10.641], [6.634, 8.382, 7.328], [5.7, 1.906, 12.817], [3.826, 2.789, 8.643], [8.683, 0.069, 10.277], [9.465, 2.589, 8.095], [0.504, 2.255, 7.632], [8.873, 6.884, 12.531], [2.01, 7.092, 9.461], [0.215, 10.23, 7.589], [5.183, 8.087, 15.811], [9.564, 5.928, 5.908], [6.333, 0.077, 10.925], [0.152, 10.073, 5.954], [0.543, 4.603, 13.269], [6.801, 5.673, 11.177], [8.408, 1.641, 5.659], [4.251, 2.934, 7.103], [5.741, 6.997, 7.329], [4.582, 10.07, 12.763], [5.97, 5.375, 7.25], [7.142, 5.053, 6.187], [4.552, 6.383, 10.007], [5.689, 0.572, 5.921], [8.088, 7.968, 6.784], [10.138, 7.206, 8.218], [1.498, 1.258, 11.248], [2.577, 5.659, 11.626], [5.658, 5.172, 10.127], [8.391, 1.663, 7.293], [3.766, 2.754, 10.254], [6.766, 9.087, 8.77], [2.854, 0.858, 5.966], [1.548, 0.157, 5.294], [4.211, 0.313, 5.251], [1.26, 0.649, 9.783], [0.388, 7.009, 9.654], [7.396, 3.325, 14.306], [4.815, 3.906, 10.72], [10.343, 8.178, 10.654], [2.257, 2.708, 10.981], [4.683, 4.481, 6.804], [10.082, 7.979, 12.259], [3.13, 9.374, 12.638], [2.806, 8.767, 14.074], [9.407, 2.487, 9.677], [3.076, 2.492, 6.041], [7.243, 2.16, 13.244], [0.185, 5.666, 10.641], [6.43, 4.784, 8.686], [0.851, 7.089, 12.85], [9.149, 4.119, 7.699], [7.375, 6.979, 11.939], [2.651, 0.53, 7.576], [3.232, 8.261, 11.45], [9.586, 7.378, 6.685], [9.504, 0.503, 5.26], [8.792, 3.213, 5.26], [6.974, 1.133, 5.07], [4.217, 1.29, 10.731], [6.045, 9.573, 6.415], [5.218, 0.717, 11.85], [5.433, 1.809, 6.957], [8.686, 4.574, 6.205], [10.443, 1.434, 11.855], [9.058, 1.534, 10.902], [1.002, 5.578, 12.09], [1.196, 0.878, 8.21], [8.027, 2.364, 11.807], [10.424, 8.464, 5.788], [10.317, 6.379, 18.732], [6.453, 2.58, 18.214], [3.702, 0.19, 19.348], [0.165, 4.213, 15.266], [10.223, 1.208, 22.115], [4.736, 1.281, 18.103], [4.995, 8.071, 20.241], [8.486, 4.923, 19.6], [7.114, 3.554, 16.31], [0.02, 4.495, 19.769], [9.798, 0.616, 14.005], [6.86, 8.858, 19.753], [6.723, 4.987, 23.503], [7.997, 7.348, 15.878], [4.975, 8.939, 23.868], [6.502, 0.088, 18.62], [4.975, 7.571, 22.398], [5.006, 2.605, 20.307], [3.219, 3.736, 21.918], [6.723, 6.454, 22.109], [10.227, 3.736, 21.921], [10.223, 4.985, 23.506], [3.221, 1.207, 22.112], [1.292, 1.793, 18.436], [4.97, 3.689, 23.868], [1.476, 8.935, 23.869], [6.746, 4.989, 17.808], [10.222, 6.455, 22.113], [8.886, 4.723, 16.336], [1.475, 3.688, 23.88], [1.472, 0.878, 23.93], [8.473, 0.882, 23.929], [8.592, 10.1, 19.673], [8.47, 6.133, 23.927], [6.73, 3.734, 21.92], [4.974, 0.88, 23.922], [4.982, 5.16, 19.804], [4.974, 2.32, 22.397], [6.731, 8.984, 21.914], [10.186, 8.517, 19.74], [1.473, 7.57, 22.395], [1.472, 6.132, 23.927], [8.474, 7.572, 22.395], [8.411, 6.231, 17.851], [9.894, 0.931, 18.108], [6.097, 5.464, 15.378], [2.114, 3.42, 15.652], [9.708, 8.571, 17.765], [10.223, 10.232, 23.501], [3.112, 8.89, 19.741], [1.456, 7.802, 20.358], [4.992, 3.271, 15.932], [3.225, 6.456, 22.113], [6.726, 10.235, 23.499], [10.225, 8.984, 21.913], [1.451, 2.617, 20.295], [6.624, 3.977, 19.71], [6.826, 7.504, 18.306], [1.472, 2.323, 22.404], [8.475, 2.324, 22.402], [3.222, 10.232, 23.499], [8.478, 3.69, 23.879], [8.257, 2.313, 20.008], [1.147, 9.889, 18.923], [3.222, 4.984, 23.504], [6.727, 1.206, 22.11], [8.44, 7.658, 20.323], [4.975, 6.132, 23.93], [8.477, 8.938, 23.871], [3.389, 3.924, 19.847], [3.222, 8.984, 21.912], [1.887, 5.22, 19.635], [0.509, 9.69, 16.975], [3.617, 5.276, 17.419], [1.781, 6.382, 17.871], [4.412, 0.375, 16.513], [3.582, 4.405, 15.849], [0.265, 3.458, 18.1], [1.654, 8.487, 16.324], [7.893, 0.771, 13.783], [4.978, 6.624, 18.438], [10.333, 2.3, 14.791], [1.909, 7.086, 14.674], [7.464, 8.256, 10.997], [8.04, 1.73, 16.769], [8.111, 1.174, 18.562], [2.12, 0.141, 12.239], [6.449, 7.133, 15.062], [3.309, 7.734, 18.185], [9.862, 10.0, 15.627], [1.108, 5.844, 15.996], [6.418, 7.336, 13.217], [3.162, 2.676, 18.226], [3.59, 9.309, 15.873], [1.585, 0.665, 16.727], [3.492, 5.656, 14.595]]}, "structure_after_r2SCAN": {"cell_angstrom": [10.5, 10.5, 29.0], "elements": "O Si Si Si O O O Si O O O O O O O Si O O Si Si O O Si O O Si O O Si O Si O Si O Si O O O Si O O O O O Si Si O O O Si O O O O Si O O Si O O O O O Si O Si O Si Si Si O O O O O Hf O Hf O O Hf Hf Hf Hf Hf O O O Hf O O O O Hf O Hf O O O O O O O O O O O O O Hf O Hf Hf O Hf Hf O O O O Hf Hf O O O Hf O O Hf O Hf Hf Hf O O O Hf O O O O Hf O O W O Mg O W O O O Mg O Mg O O W O W O O O O O Mg O O", "tags": "111010100110101011000100100011101000011111101111011010101000010100111010111121111111212121222221221212221222122122211111211122211122221122122121111111111111111111111111", "positions_angstrom": [[10.13, 9.176, 12.972], [7.446, 9.467, 10.169], [3.123, 6.689, 10.624], [6.634, 8.382, 7.328], [5.692, 1.731, 12.739], [3.826, 2.789, 8.643], [8.703, 0.014, 10.196], [9.465, 2.589, 8.095], [0.504, 2.255, 7.632], [8.929, 6.742, 12.523], [2.048, 6.908, 9.403], [0.215, 10.23, 7.589], [5.192, 7.65, 15.692], [9.564, 5.928, 5.908], [6.429, -0.346, 11.158], [0.152, 10.073, 5.954], [0.593, 4.369, 13.232], [6.859, 5.54, 11.176], [8.408, 1.641, 5.659], [4.251, 2.934, 7.103], [5.741, 6.997, 7.329], [4.501, 9.965, 12.752], [5.97, 5.375, 7.25], [7.142, 5.053, 6.187], [4.577, 6.252, 10.036], [5.689, 0.572, 5.921], [8.088, 7.968, 6.784], [10.138, 7.206, 8.218], [1.531, 1.112, 11.258], [2.584, 5.46, 11.566], [5.694, 5.061, 10.15], [8.391, 1.663, 7.293], [3.893, 2.585, 10.246], [6.766, 9.087, 8.77], [2.854, 0.858, 5.966], [1.548, 0.157, 5.294], [4.211, 0.313, 5.251], [1.269, 0.595, 9.767], [0.426, 6.879, 9.625], [7.482, 3.108, 14.151], [4.924, 3.747, 10.724], [10.49, 8.042, 10.672], [2.433, 2.477, 11.053], [4.683, 4.481, 6.804], [10.183, 7.788, 12.257], [3.103, 9.194, 12.642], [2.873, 8.531, 14.074], [9.468, 2.459, 9.666], [3.076, 2.492, 6.041], [7.244, 1.98, 13.089], [0.193, 5.519, 10.593], [6.43, 4.784, 8.686], [0.908, 6.851, 12.839], [9.149, 4.119, 7.699], [7.49, 6.882, 11.809], [2.651, 0.53, 7.576], [3.205, 8.089, 11.443], [9.586, 7.378, 6.685], [9.504, 0.503, 5.26], [8.792, 3.213, 5.26], [6.974, 1.133, 5.07], [4.456, 1.102, 10.542], [6.045, 9.573, 6.415], [5.256, 0.495, 11.808], [5.433, 1.809, 6.957], [8.686, 4.574, 6.205], [10.456, 1.339, 11.81], [9.083, 1.46, 10.839], [1.01, 5.346, 12.053], [1.196, 0.878, 8.21], [7.976, 2.275, 11.648], [10.424, 8.464, 5.788], [10.413, 6.28, 18.397], [6.665, 2.65, 17.966], [3.38, 0.389, 18.746], [0.285, 3.887, 15.347], [10.288, 1.185, 21.71], [4.861, 1.382, 17.667], [5.001, 8.18, 19.813], [8.558, 4.9, 19.226], [7.197, 3.572, 16.076], [0.052, 4.259, 19.296], [9.804, 0.455, 13.858], [6.902, 8.902, 19.381], [6.788, 4.964, 23.098], [8.054, 7.248, 15.579], [5.039, 8.916, 23.463], [6.493, 0.201, 18.452], [5.039, 7.548, 21.992], [5.021, 2.621, 19.867], [3.283, 3.713, 21.513], [6.787, 6.431, 21.704], [10.291, 3.713, 21.516], [10.287, 4.962, 23.101], [3.285, 1.184, 21.707], [1.534, 1.521, 18.086], [5.034, 3.666, 23.463], [1.54, 8.912, 23.464], [6.722, 5.122, 17.476], [10.286, 6.432, 21.708], [8.984, 4.66, 16.186], [1.539, 3.665, 23.475], [1.536, 0.855, 23.525], [8.537, 0.859, 23.524], [8.654, 10.072, 19.32], [8.534, 6.11, 23.522], [6.794, 3.711, 21.515], [5.038, 0.857, 23.517], [5.077, 5.261, 19.567], [5.038, 2.298, 21.992], [6.795, 8.961, 21.509], [10.252, 8.349, 19.435], [1.537, 7.547, 21.99], [1.536, 6.109, 23.522], [8.538, 7.549, 21.99], [8.473, 6.318, 17.583], [10.016, 0.93, 17.804], [6.406, 5.244, 14.84], [2.254, 3.04, 15.28], [9.558, 8.405, 17.539], [10.287, 10.209, 23.096], [3.151, 8.984, 19.33], [1.622, 7.732, 19.929], [5.044, 3.221, 15.959], [3.289, 6.433, 21.708], [6.79, 10.212, 23.094], [10.29, 8.961, 21.508], [1.42, 2.468, 19.86], [6.693, 4.076, 19.395], [6.872, 7.597, 17.946], [1.537, 2.3, 21.999], [8.539, 2.302, 21.997], [3.286, 10.208, 23.094], [8.542, 3.667, 23.474], [8.505, 2.342, 19.678], [1.082, 9.726, 18.565], [3.286, 4.961, 23.099], [6.791, 1.183, 21.705], [8.457, 7.587, 19.934], [5.039, 6.109, 23.525], [8.541, 8.915, 23.466], [3.499, 4.022, 19.397], [3.287, 8.96, 21.508], [1.838, 5.103, 19.447], [0.403, 9.451, 16.664], [3.65, 5.216, 17.439], [1.87, 6.358, 17.715], [4.635, 0.198, 16.258], [3.484, 4.209, 15.848], [0.487, 3.323, 17.548], [1.266, 8.048, 16.023], [7.927, 0.568, 13.504], [5.088, 6.641, 17.952], [10.346, 2.084, 14.721], [2.061, 6.78, 14.547], [7.777, 7.997, 10.71], [8.027, 1.582, 16.486], [8.241, 1.159, 18.275], [2.072, -0.061, 12.22], [6.522, 6.963, 14.768], [3.366, 7.93, 17.679], [9.638, 9.876, 15.484], [1.556, 5.414, 15.918], [6.471, 7.444, 12.965], [3.211, 2.738, 17.759], [3.678, 9.071, 15.902], [1.679, 0.238, 16.342], [3.712, 5.368, 14.543]]}, "run_times": ["melt and quench of 2 cells with the learned potential PET-MAD, 64 runs (168 atoms): 2,163 to 6,279 s each on 4 vCPUs (AMD EPYC, Intel Xeon).", "r²SCAN relaxation, 128 runs (168 atoms): 108 to 1,215 s each on 16 vCPUs (AMD EPYC, Intel Xeon).", "HSE06 single point, 4 runs (168 atoms): 489 to 774 s each on 16 vCPUs (AMD EPYC)."]}